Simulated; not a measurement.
{"formula": "LuCuSb2", "space_group": "P4/nmm", "property": "Seebeck coefficient against doping and temperature", "of": {"carriers": "holes"}, "method": {"name": "Boltzmann equation at a constant relaxation time, on HSE06's bands with spin–orbit coupling, as our own script fitted them to its levels and r²SCAN's", "program": "The DFT code and BoltzTraP2 26.3.1", "known_error": "In our tests on five undoped semimetals at 300 K, it had the wrong sign in two, and missed the measured coefficients by 8 to 79 μV/K, while it gave another, Fe₂VAl, a false gap of about 1 eV. In later tests with the DFT code on ScAs and WSi₂, whose bands overlap by over 1 eV, it had the right signs, and missed their small coefficients by up to 7 μV/K. Our only test on a doped crystal whose bands overlap by over 0.1 eV in r²SCAN was Cu₃SbSe₄, which is really a semiconductor, and there it missed measured coefficients by up to 370 μV/K."}, "notes": ["Each mass is that of one parabolic band with as many holes and the same conductivity or Seebeck coefficient. Those are of the holes alone, and count the undoped crystal's own among them.", "The values without an axis are for grains of all orientations side by side.", "While one sign of carrier conducts, the coefficient depends on how the relaxation time changes with energy, and not on its length. The second set of values has scattering in proportion to the density of states, which in doped crystals missed measurements by more, nearly always falling short, and sometimes had the wrong sign. Among undoped semimetals it had the measured sign in CoSi, NbP, NbAs, TaAs and ScAs, but on r²SCAN's bands not in Fe₂VAl.", "Doping only moves the Fermi level in the static crystal's bands, which is crude at 10²¹ per cm³. Phonon drag and polarons are left out, and whether the crystal can be so doped or so heated isn't calculated."], "caution": "Some of these results are doubtful; see the notes after them.", "structure": {"origin_choice": 2, "cell": {"a": 4.222, "c": 9.873}, "sites": [["Lu", "2c", 0.25, 0.25, 0.2533], ["Cu", "2a", 0.75, 0.25, 0], ["Sb", "2b", 0.75, 0.25, 0.5], ["Sb", "2c", 0.25, 0.25, 0.8372]], "relaxed_in": "r²SCAN", "starting_structure": "a calculated one from the Materials Project"}, "values": {"seebeck_coefficient_microvolt_per_K": null}, "ground_state": {"method": "r²SCAN", "program": "dft", "energy_above_hull_meV_per_atom": 37, "magnetic_order": "none"}, "notes_on_the_results": {"notes": ["The fit to HSE06's levels misses by more than our check allows. The interpolation misses further points by about 20 meV, which is more than our check allows. So the figures are only a guide, and aren't counted as this crystal's values.", "The bands are r²SCAN's, corrected by a fit to HSE06's own levels at 60 k-points. Near the edges the fit misses a point that is left out of it by about 52 meV, on average.", "The bands have an overlap of 1.20 eV, against an overlap of 0.95 eV in r²SCAN with spin–orbit coupling. A narrow gap or an overlap can change much with the method, and these results with it. HSE06 was made self-consistent on a thin k-mesh, which can widen a narrow gap by about 0.05 eV.", "Within 0.3 eV of their top, the valence bands have maxima at Z (one valley), at a point near k = (0.05, 0, 0) (one valley, 0.03 eV lower) and at a point near k = (0.26, 0, 0.19) (8 valleys, 0.21 eV lower). Here k is in the reciprocal axes of the conventional cell. Near the conduction band's bottom the fit misses one of HSE06's own levels by 30 meV. Valleys with a barrier of under 15 meV between them count as one.", "BoltzTraP2 interpolated the bands from 683 k-points that symmetry leaves distinct, and misses further points in and around the overlap by about 20 meV.", "If the real crystal has a gap, even HSE06 may leave it too narrow or closed, since the structure was relaxed without one, which can move the bonds that set it.", "The undoped crystal's own electrons and holes change the coefficient by 10 μV/K or more up to 10²¹ per cm³ at 300 K, up to 10²¹ at 600 K and up to 10²¹ at 900 K, and the second set's often at heavier doping and lower temperature too. Those values, of which some even have their sign reversed, hang on the overlap, and on giving electrons and holes the same relaxation time.", "The undoped values hang on the overlap, and the coefficient above all on the assumption that electrons and holes have the same relaxation time. At 300 K the two sets disagree even in its sign, so the bands alone don't settle it.", "No doping that was calculated gives the coefficient the carriers' own sign, so they have no power factor."]}, "run_times": {"this_property": ["r²SCAN+SOC single point with band energies, 13 runs (8 atoms, 294 k-points): from 14 s (bands at 6 k-points) to 32 s (bands at 87 k-points) on 16 vCPUs (AMD EPYC), summing to 5.6 min.", "Gaussian-process model of a hybrid's correction to the bands, 5 runs: 1 to 2 s each on 4 vCPUs (Intel Xeon), summing to 7 s.", "HSE06+SOC single point with band energies, 4 runs (8 atoms, 18 k-points, light settings): from 60 s (bands at 12 k-points) to 93 s (bands at 18 k-points) on 16 vCPUs (AMD EPYC), summing to 4.6 min.", "BoltzTraP2, band interpolation and Boltzmann transport (8 atoms, 10 bands, 683 irreducible k-points): 19 s on 4 vCPUs (Intel Xeon).", "BoltzTraP2, band interpolation and search for valleys (8 atoms, 10 bands, 683 irreducible k-points): 15 s on 4 vCPUs (Intel Xeon).", "Together these used 2.8 vCPU-hours."]}}